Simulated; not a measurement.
{"fragment": "Mo((CH3)3CNH2)(NH)", "formula": "MoC4H12N2", "face": "β-Mo₂N(001)", "about": "Part of a network of reactions for the thermal atomic layer deposition of Mo2N on itself. The slab was cut from the crystal at rev-vdW-DF2's lattice (a = 4.244, c = 7.987 Å), and is 10.3 Å thick, with its lowest 67% of atoms held and Mo and N outermost. In rev-vdW-DF2 it had the lowest surface energy of 12 endings with the film's own formula, of 8 low-index faces that aren't polar, each in its smallest cell. In rev-vdW-DF2's tests of this slab with Cl, CO and an adatom, a finer k-mesh than the energies' moved an energy of adsorption by up to 0.03 eV (1.3%), a wider cell (where the site was the same) by 0.01 eV (0.4%), and more held layers by 0.01 eV (0.6%), where the percentages are of those energies' mean size. In rev-vdW-DF2 3.5% of the bulk crystal's phonon modes are imaginary, down to 125i cm⁻¹, so it may distort, though this slab didn't. By that functional's static energies this ending would take up more N wherever the film is stable, so a lone fragment here binds to a face that would probably be partly covered. Vibrations are taken on a rigid slab, so by the reduced mass the stretch of a bond to one of its N, other than H's, can be a quarter or more too low. The film is taken to be this form of the crystal, though it may grow in another, or be amorphous.", "method": "Plane-wave PAW DFT. rev-vdW-DF2 made the structures and vibrations, from starts that learned potentials proposed, and r²SCAN+rVV10, optB88-vdW and RPBE are single points on those structures. optB88-vdW is close kin to rev-vdW-DF2, so their agreement shows little, and RPBE has no dispersion, so it binds large fragments too weakly. A star marks what is adsorbed. Each fragment is alone in its cell on a clean face, where a film that grows is crowded and rough. Energies are electronic, with no zero-point energy unless they say so. The slab is Mo72N36, with its lowest 72 atoms held, in a cell of 1.08 nm² by 30 Å, with a dipole correction. Its k-mesh is 2×2 shifted for structures and 3×3 shifted for energies, which are extrapolated from a Gaussian smearing of 0.2 eV. Each energy had a search for lower electronic states. rev-vdW-DF2's also tested for a magnet, and the other methods have spin only where it found one. Free molecules and solids were relaxed in rev-vdW-DF2 too, in cells and meshes of their own, and each method has one cutoff for them and the slab. Atoms count as bonded within 1.22 times the sum of their covalent radii plus 0.1 Å, and hollows of different stacking aren't told apart. Wavenumbers are with the slab held still, so by the reduced mass the stretch of a bond to one of its atoms is too low, by up to about half where that atom is much the lighter.", "search": "The learned potential PET-MAD relaxed 112 starts, which were made by docking it at random sites. It then tried 96 changes to the lowest. Another learned potential relaxed 144 more starts. DFT relaxed 5 of the proposed structures.", "known_errors": ["Against 9 binding energies of H, O and small molecules on Ru, Rh and Ir, derived from measurements, the mean absolute error was 0.33 eV (29% of the mean size) in rev-vdW-DF2, 0.49 (43%) in r²SCAN+rVV10, 0.33 (29%) in optB88-vdW and 0.29 (25%) in RPBE. In rev-vdW-DF2, all of them were too strong. RPBE's error is mostly that of NH₃ and two alkanes, which it binds too weakly or not at all. In rev-vdW-DF2, 7 differences between them of over 0.2 eV (0.61 on average) were 25% off, and 100% had the right sign. So rev-vdW-DF2 missed our pass mark (0.2 eV and 25%, with differences under 50% off and 85% right in sign). Trends between faces are barely tested. No measured case had a halogen, a precursor or a large ligand, or was on Mo or a compound.", "In all 26 whole reactions that were checked against tabulated enthalpies (of metal halides, carbonyls and RuO₄), all four methods put the way from the gaseous precursor to the film too far uphill, by a mean 1.6 to 1.9 eV a molecule (47% to 57% of the mean size). Their spread doesn't show this error, and how it's shared among the steps is unknown.", "A random 75 early fragments were searched again, about three times as hard and from another seed. In rev-vdW-DF2 that found a state over 0.1 eV lower (3% of a mean formation energy) in 6 of them, by at most 0.8 eV. The larger ones among them had had about 50 to 65 starts on PET-MAD, where later ones have 112."], "formation_energy_eV": {"reaction": "Mo(solid) + 4 CH4(g) + 2 NH3(g) → Mo((CH3)3CNH2)(NH)* + 5 H2(g)", "rev-vdW-DF2": 1.89, "r²SCAN+rVV10": 2.18, "optB88-vdW": 1.7, "RPBE": 3.97, "range": "2.27 eV, 93% of their mean size (0.48 eV without RPBE)", "signs": "agree"}, "in_rev-vdW-DF2": {"bonded": "Mo to 4 Mo; N to 2 Mo", "bonds_to_the_slab_Å": {"Mo1–Mo(s)": [2.4, 2.46, 3.07, 3.15], "N18–Mo(s)": [2.16, 2.3]}, "own_bonds_Å": {"C2–C6": 1.53, "C6–C7": 1.53, "C6–C11": 1.53, "Mo1–N15": 2.22, "C6–N15": 1.51, "Mo1–N18": 1.93}, "bader_charge_e": -0.14, "bader_charges_e": {"Mo1": 0.73, "C2": 0.02, "C6": 0.32, "C7": 0.02, "C11": 0.01, "N15": -1.04, "N18": -1.27}, "work_function_eV": {"clean": 4.15, "with_it": 2.9}, "d_band_centre_of_the_bonded_atoms_when_clean_eV": -0.3, "largest_move_of_a_slab_atom_Å": 0.21, "wavenumbers_cm-1": "35 42 53 91 105 121 154 190 222 232 247 274 280 327 366 405 407 431 524 544 599 643 686 732 876 909 915 937 985 1000 1080 1098 1190 1242 1295 1354 1357 1383 1420 1423 1429 1444 1456 1459 1550 2926 2929 2938 2992 2993 3001 3008 3013 3019 3223 3332 3387", "structure_Å": "Mo1 0.00 0.00 1.48; C2 -0.34 -0.68 4.98; H3 -0.28 -1.33 5.87; H4 0.56 -0.87 4.36; H5 -0.32 0.37 5.32; C6 -1.61 -0.98 4.19; C7 -2.86 -0.71 5.03; H8 -2.88 0.33 5.39; H9 -3.77 -0.89 4.45; H10 -2.88 -1.37 5.91; C11 -1.61 -2.42 3.67; H12 -0.72 -2.62 3.05; H13 -1.61 -3.12 4.52; H14 -2.50 -2.62 3.05; N15 -1.62 -0.05 3.00; H16 -2.46 -0.23 2.42; H17 -1.73 0.92 3.33; N18 1.93 -0.04 1.52; H19 2.66 0.06 2.23; Mo(s) -0.72 -1.43 -0.30; Mo(s) 2.23 1.42 -0.23; Mo(s) -0.65 1.65 -0.22; Mo(s) 2.19 -1.34 -0.19"}, "run_times": ["a search for a fragment's poses with the learned potential PET-MAD (127 atoms): 1,107 s on 16 vCPUs (AMD EPYC).", "relaxations with a learned potential, and not DFT (127 atoms): 42 s on one shared H100.", "rev-vdW-DF2 relaxation of a slab, 6 runs (108 to 127 atoms): 56 to 864 s each on 16 vCPUs (AMD EPYC, Intel Xeon).", "rev-vdW-DF2 single point on a slab, with a search for lower electronic states, 3 runs (108 to 127 atoms): 44 to 1,052 s each on 16 vCPUs (AMD EPYC, Intel Xeon).", "r²SCAN+rVV10 single point on a slab, with a search for lower electronic states, 2 runs (108 to 127 atoms): 206 to 442 s each on 16 vCPUs (AMD EPYC, Intel Xeon).", "optB88-vdW single point on a slab, with a search for lower electronic states, 2 runs (108 to 127 atoms): 107 to 113 s each on 16 vCPUs (AMD EPYC, Intel Xeon).", "RPBE single point on a slab, with a search for lower electronic states, 2 runs (108 to 127 atoms): 61 to 88 s each on 16 vCPUs (AMD EPYC).", "rev-vdW-DF2 force constants of an adsorbate by finite differences in the DFT code, 4 runs (127 atoms): 741 to 2,163 s each on 16 vCPUs (AMD EPYC, Intel Xeon)."]}